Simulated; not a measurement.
{"material": "amorphous La₁O₀.₉₁N₀.₃₉ on GaAs", "family": "amorphous insulators on silicon, germanium and other cubic channels", "design": {"channel": "GaAs", "host": "La", "guest": null, "share": 0.2, "nitrogen": 0.3}, "what": "one periodic stack of amorphous La₁O₀.₉₁N₀.₃₉ and GaAs(001), with two interfaces", "formula": "Ga48La51As40N23O54", "method": "A stack is periodic, with two abrupt interfaces on GaAs(001), and has no native oxide, interlayer, hydrogen or fixed charge. Both of the channel's faces end in Ga. The insulator has just enough extra anions to take the electrons of the faces' cut bonds. The insulator was melted and quenched between the faces by the learned potential PET-MAD, with every mass set to 25 u, under restraints that keep the channel whole, its back bonds free of anions, the anions apart and the film unpolarised. Then r²SCAN relaxed it for up to about eight steps at one k-point, with the channel's inner planes held, and lined up the two sides by the potentials at their atoms. The insulator's edges are medians over 6 cells of the glass alone, which PET-MAD quenched and r²SCAN relaxed. They are from PBE0 with 1/ε∞ of exact exchange, in one snapshot of PET-MAD's zero-point and 300 K vibrations. The channel's edges are HSE06's at r²SCAN's lattice, with the valence edge raised as spin–orbit coupling raises r²SCAN's. The code is our DFT code, but for the channel's lattice and spin–orbit shift and the glass's ε∞, which are VASP's.", "check_against_measurements": {"summary": "This method failed its check, against internal photoemission from one group on 12 channels and photoemission from seven groups on silicon. Between channels, a change in the insulator's conduction edge over the channel's valence edge was 0.68 eV off (root mean square), where 0.5 was allowed and predicting no change gives 0.70. A change of insulator was 0.69 eV off for electrons, against 0.64, and 0.87 for holes, against 0.92. Without silica, both were about twice as far off as predicting no change. Against internal photoemission, the conduction edges of insulators other than silica lay 0.5 eV too low on silicon, on average, and 0.5 eV too high on germanium. Barriers for holes were 0.7 eV too high on average, and Al₂O₃'s and HfO₂'s on silicon 0.9 to 2.3 eV too high. Nine of the alloy channels weren't compared, SiGe among them. The channel's gap, which the barrier for electrons subtracts, is unchecked, as are the density, the permittivity and the bonds.", "properties": {}}, "caveats": ["The potential feels no long-range field, and it sets where the ions near the interface end up, and so the interface's dipole. Melting eight pairs again in r²SCAN moved their mean barriers by up to 0.7 eV, and the standard errors leave that out.", "A stack has a gap if r²SCAN gives it over 0.3 eV at its one k-point. The others are averaged in, and the mean is unsound if they are the majority.", "By our own rule, a cell is partly crystallised if its cations' strongest Bragg peak is over half a perfect crystal's. Glassy ones have 0.15 to 0.4 of it, and some lie between.", "The hybrid's gaps of these glasses can miss those of real films by about 2 eV either way. Silica's is 9.9 eV against a measured 8.9 (Afanas'ev and Stesmans, 2000)."], "against_photoemission": "This very pair wasn't compared. In the check's AlLaO₃ on GaAs, the insulator's conduction edge over the channel's valence edge is 0.48 eV above one group's measured value, and the barrier for holes is 0.13 eV below what follows from that group's gap of the insulator. Nitrogen moves the valence edge, and this design may miss by another amount.", "this_stack": {"electron_barrier_ev": 1.081, "hole_barrier_ev": 0.488, "r2scan_gap_at_one_k_point_ev": 0.074}, "mean_of_all_stacks": {"electron_barrier_ev": 0.807, "hole_barrier_ev": 0.76, "percent_with_a_gap": 70.0}, "partly_crystallised": false, "strongest_bragg_peak_of_the_cations": 0.253, "mean_atom_of_the_channel_faces": {"bonds_to_insulator_anions": 1.75, "bonds_to_insulator_cations": 0.0, "bonds_along_the_face": 0.0, "share_with_under_four_bonds": 0.25}, "largest_force_left_ev_angstrom": 0.774, "quench_ps": 14.1, "structure_from_learned_potential": {"lattice_angstrom": [[11.336, 0.0, 0.0], [0.0, 11.336, 0.0], [0.0, 0.0, 34.687]], "sites_fractional": [["Ga", 0.9768, 0.9865, 0.4032], ["Ga", 0.2967, 0.304, 0.4109], ["Ga", 0.0247, 0.5202, 0.4052], ["Ga", 0.2082, 0.756, 0.4171], ["Ga", 0.5258, 0.0095, 0.4101], ["Ga", 0.7542, 0.234, 0.4133], ["Ga", 0.4576, 0.4653, 0.4156], ["Ga", 0.7765, 0.7686, 0.4032], ["As", 0.1345, 0.3755, 0.3681], ["As", 0.377, 0.1279, 0.3728], ["As", 0.1195, 0.8742, 0.3661], ["As", 0.3698, 0.633, 0.3743], ["As", 0.6242, 0.375, 0.3733], ["As", 0.8748, 0.1318, 0.3654], ["As", 0.6277, 0.8737, 0.3656], ["As", 0.8791, 0.6227, 0.3656], ["Ga", 0.0055, 0.254, 0.3268], ["Ga", 0.2531, 0.0034, 0.3289], ["Ga", 0.001, 0.7503, 0.325], ["Ga", 0.2552, 0.5075, 0.3286], ["Ga", 0.5022, 0.2506, 0.3295], ["Ga", 0.7494, 0.003, 0.326], ["Ga", 0.496, 0.7447, 0.3285], ["Ga", 0.7436, 0.4953, 0.3282], ["As", 0.125, 0.125, 0.286], ["As", 0.375, 0.375, 0.286], ["As", 0.125, 0.625, 0.286], ["As", 0.375, 0.875, 0.286], ["As", 0.625, 0.125, 0.286], ["As", 0.875, 0.375, 0.286], ["As", 0.625, 0.625, 0.286], ["As", 0.875, 0.875, 0.286], ["Ga", 0.0, 0.0, 0.2451], ["Ga", 0.25, 0.25, 0.2451], ["Ga", 0.0, 0.5, 0.2451], ["Ga", 0.25, 0.75, 0.2451], ["Ga", 0.5, 0.0, 0.2451], ["Ga", 0.75, 0.25, 0.2451], ["Ga", 0.5, 0.5, 0.2451], ["Ga", 0.75, 0.75, 0.2451], ["As", 0.125, 0.375, 0.2043], ["As", 0.375, 0.125, 0.2043], ["As", 0.125, 0.875, 0.2043], ["As", 0.375, 0.625, 0.2043], ["As", 0.625, 0.375, 0.2043], ["As", 0.875, 0.125, 0.2043], ["As", 0.625, 0.875, 0.2043], ["As", 0.875, 0.625, 0.2043], ["Ga", 0.0, 0.25, 0.1634], ["Ga", 0.25, 0.0, 0.1634], ["Ga", 0.0, 0.75, 0.1634], ["Ga", 0.25, 0.5, 0.1634], ["Ga", 0.5, 0.25, 0.1634], ["Ga", 0.75, 0.0, 0.1634], ["Ga", 0.5, 0.75, 0.1634], ["Ga", 0.75, 0.5, 0.1634], ["As", 0.125, 0.125, 0.1226], ["As", 0.375, 0.375, 0.1226], ["As", 0.125, 0.625, 0.1226], ["As", 0.375, 0.875, 0.1226], ["As", 0.625, 0.125, 0.1226], ["As", 0.875, 0.375, 0.1226], ["As", 0.625, 0.625, 0.1226], ["As", 0.875, 0.875, 0.1226], ["Ga", 0.9932, 0.0015, 0.0803], ["Ga", 0.2553, 0.2514, 0.0819], ["Ga", 0.9968, 0.4977, 0.0785], ["Ga", 0.2489, 0.7488, 0.082], ["Ga", 0.501, 0.9988, 0.084], ["Ga", 0.7504, 0.2543, 0.0776], ["Ga", 0.4943, 0.5011, 0.079], ["Ga", 0.7607, 0.7418, 0.0809], ["As", 0.1426, 0.3783, 0.0378], ["As", 0.3804, 0.1188, 0.0413], ["As", 0.1042, 0.8522, 0.0413], ["As", 0.3711, 0.6345, 0.0375], ["As", 0.6108, 0.3752, 0.0328], ["As", 0.8889, 0.1356, 0.0328], ["As", 0.6376, 0.8825, 0.0447], ["As", 0.8635, 0.6121, 0.0332], ["Ga", 0.0859, 0.2258, 0.9922], ["Ga", 0.2146, 0.0084, 0.0164], ["Ga", 0.0013, 0.7157, 0.989], ["Ga", 0.2362, 0.5227, 0.9914], ["Ga", 0.5163, 0.2157, 0.992], ["Ga", 0.7155, 0.0395, 0.0054], ["Ga", 0.5075, 0.7741, 0.0047], ["Ga", 0.6925, 0.5288, 0.9874], ["La", 0.3666, 0.5642, 0.8305], ["O", 0.6981, 0.6216, 0.6137], ["O", 0.1475, 0.9283, 0.6211], ["La", 0.531, 0.3174, 0.7497], ["O", 0.9916, 0.1671, 0.7137], ["O", 0.6865, 0.2463, 0.6163], ["N", 0.6861, 0.7304, 0.7915], ["O", 0.6599, 0.0994, 0.4238], ["O", 0.7192, 0.8805, 0.8794], ["La", 0.2147, 0.9344, 0.8504], ["O", 0.8594, 0.6553, 0.8643], ["O", 0.6244, 0.0995, 0.5419], ["La", 0.7342, 0.9695, 0.7569], ["La", 0.5241, 0.6906, 0.7475], ["La", 0.5043, 0.9253, 0.5715], ["La", 0.538, 0.8407, 0.8405], ["O", 0.288, 0.2646, 0.597], ["N", 0.5001, 0.9665, 0.4622], ["O", 0.842, 0.9613, 0.519], ["La", 0.1646, 0.1625, 0.7543], ["La", 0.6059, 0.5951, 0.5544], ["La", 0.8841, 0.8469, 0.8304], ["La", 0.9129, 0.653, 0.5951], ["N", 0.9884, 0.3571, 0.8714], ["N", 0.9386, 0.4538, 0.6102], ["O", 0.6082, 0.2607, 0.8774], ["La", 0.4506, 0.7425, 0.464], ["O", 0.922, 0.8245, 0.7612], ["O", 0.9215, 0.7263, 0.6634], ["O", 0.019, 0.9594, 0.8744], ["O", 0.4158, 0.2164, 0.5128], ["N", 0.032, 0.7415, 0.5389], ["N", 0.2195, 0.1517, 0.8664], ["La", 0.0701, 0.681, 0.8953], ["N", 0.3814, 0.7756, 0.7941], ["O", 0.2396, 0.8041, 0.9023], ["N", 0.9357, 0.7852, 0.9447], ["La", 0.6673, 0.0799, 0.8993], ["O", 0.9547, 0.4604, 0.4488], ["La", 0.9931, 0.1611, 0.8471], ["O", 0.2277, 0.2696, 0.4581], ["N", 0.1693, 0.7942, 0.6972], ["O", 0.8251, 0.3834, 0.6969], ["O", 0.0772, 0.767, 0.833], ["O", 0.5629, 0.7798, 0.5217], ["O", 0.3126, 0.9627, 0.5451], ["O", 0.7901, 0.9498, 0.6915], ["La", 0.0233, 0.2496, 0.4731], ["O", 0.8749, 0.8776, 0.4301], ["La", 0.8478, 0.6368, 0.7409], ["La", 0.9854, 0.9889, 0.9381], ["N", 0.0506, 0.3751, 0.5292], ["La", 0.2188, 0.761, 0.5718], ["N", 0.7758, 0.2843, 0.4647], ["La", 0.0199, 0.4769, 0.8145], ["N", 0.6742, 0.9482, 0.6147], ["O", 0.456, 0.0075, 0.8809], ["La", 0.1034, 0.5994, 0.6804], ["La", 0.6839, 0.4488, 0.6571], ["O", 0.1788, 0.5337, 0.8598], ["O", 0.1905, 0.9846, 0.7838], ["N", 0.5088, 0.636, 0.8747], ["La", 0.3634, 0.043, 0.9392], ["La", 0.3838, 0.6901, 0.9308], ["O", 0.1156, 0.6286, 0.4321], ["O", 0.8659, 0.1327, 0.9083], ["La", 0.595, 0.1817, 0.4832], ["O", 0.6756, 0.1667, 0.7338], ["La", 0.1399, 0.7716, 0.7665], ["La", 0.3281, 0.9004, 0.6633], ["La", 0.6865, 0.7928, 0.6606], ["La", 0.4042, 0.9819, 0.7564], ["La", 0.1563, 0.0964, 0.5803], ["N", 0.2614, 0.8288, 0.4618], ["N", 0.4984, 0.516, 0.4661], ["O", 0.4035, 0.7966, 0.6092], ["O", 0.3226, 0.4923, 0.9463], ["O", 0.4243, 0.8606, 0.9672], ["N", 0.7869, 0.5344, 0.528], ["La", 0.3263, 0.2468, 0.6648], ["La", 0.6923, 0.5588, 0.8292], ["O", 0.4937, 0.426, 0.5565], ["O", 0.5581, 0.9997, 0.7976], ["N", 0.3771, 0.209, 0.7703], ["N", 0.1566, 0.0842, 0.9725], ["O", 0.4475, 0.0925, 0.6309], ["La", 0.2962, 0.0399, 0.4826], ["La", 0.351, 0.4104, 0.5034], ["O", 0.4244, 0.2393, 0.9471], ["O", 0.5207, 0.5031, 0.7858], ["N", 0.969, 0.1714, 0.6005], ["O", 0.2684, 0.0814, 0.698], ["La", 0.8017, 0.0588, 0.578], ["N", 0.7215, 0.4919, 0.9356], ["La", 0.1924, 0.3509, 0.8996], ["O", 0.665, 0.6112, 0.7004], ["La", 0.8552, 0.267, 0.7527], ["O", 0.8562, 0.0652, 0.8025], ["O", 0.6929, 0.7148, 0.4459], ["O", 0.1043, 0.0788, 0.5169], ["La", 0.5199, 0.4046, 0.9154], ["O", 0.1653, 0.3833, 0.6614], ["O", 0.052, 0.3162, 0.9504], ["La", 0.0583, 0.572, 0.5001], ["La", 0.4967, 0.2378, 0.5793], ["La", 0.4132, 0.1918, 0.8409], ["O", 0.0491, 0.0559, 0.4438], ["La", 0.0207, 0.9038, 0.4937], ["La", 0.9747, 0.2883, 0.657], ["O", 0.2441, 0.5632, 0.5364], ["N", 0.5206, 0.8828, 0.7063], ["O", 0.3826, 0.3803, 0.865], ["O", 0.8223, 0.4683, 0.7861], ["La", 0.008, 0.9106, 0.6765], ["La", 0.7468, 0.7115, 0.9211], ["La", 0.1574, 0.4343, 0.589], ["La", 0.701, 0.8935, 0.4801], ["La", 0.8689, 0.3392, 0.9244], ["O", 0.1303, 0.629, 0.6128], ["La", 0.866, 0.3505, 0.5595], ["La", 0.6314, 0.0942, 0.6652], ["N", 0.0494, 0.5866, 0.7483], ["La", 0.7455, 0.4991, 0.4632], ["O", 0.5914, 0.6678, 0.9728], ["O", 0.1266, 0.6241, 0.9678], ["O", 0.5092, 0.3328, 0.6828], ["O", 0.0331, 0.2849, 0.7896], ["N", 0.6191, 0.1024, 0.968]]}, "structure_after_r2scan": {"lattice_angstrom": [[11.336, 0.0, 0.0], [0.0, 11.336, 0.0], [0.0, 0.0, 34.687]], "sites_fractional": [["Ga", 0.9815, 0.9849, 0.4058], ["Ga", 0.2655, 0.277, 0.4064], ["Ga", 0.0168, 0.5195, 0.4051], ["Ga", 0.2032, 0.7513, 0.4167], ["Ga", 0.5222, 0.0078, 0.4108], ["Ga", 0.7523, 0.23, 0.4156], ["Ga", 0.4811, 0.4876, 0.4093], ["Ga", 0.7769, 0.7711, 0.4053], ["As", 0.1259, 0.3803, 0.3658], ["As", 0.3777, 0.1232, 0.3715], ["As", 0.1178, 0.8731, 0.3664], ["As", 0.3646, 0.6354, 0.373], ["As", 0.6285, 0.3717, 0.3724], ["As", 0.8762, 0.1299, 0.3679], ["As", 0.627, 0.8738, 0.3667], ["As", 0.875, 0.6255, 0.3659], ["Ga", 0.0012, 0.2493, 0.3263], ["Ga", 0.2494, 0.9998, 0.3279], ["Ga", 0.9999, 0.7491, 0.3251], ["Ga", 0.2547, 0.5069, 0.3274], ["Ga", 0.5021, 0.2506, 0.3289], ["Ga", 0.7498, 0.0033, 0.3269], ["Ga", 0.4979, 0.746, 0.328], ["Ga", 0.7452, 0.4966, 0.3274], ["As", 0.125, 0.125, 0.286], ["As", 0.375, 0.375, 0.286], ["As", 0.125, 0.625, 0.286], ["As", 0.375, 0.875, 0.286], ["As", 0.625, 0.125, 0.286], ["As", 0.875, 0.375, 0.286], ["As", 0.625, 0.625, 0.286], ["As", 0.875, 0.875, 0.286], ["Ga", 0.0, 0.0, 0.2451], ["Ga", 0.25, 0.25, 0.2451], ["Ga", 0.0, 0.5, 0.2451], ["Ga", 0.25, 0.75, 0.2451], ["Ga", 0.5, 0.0, 0.2451], ["Ga", 0.75, 0.25, 0.2451], ["Ga", 0.5, 0.5, 0.2451], ["Ga", 0.75, 0.75, 0.2451], ["As", 0.125, 0.375, 0.2043], ["As", 0.375, 0.125, 0.2043], ["As", 0.125, 0.875, 0.2043], ["As", 0.375, 0.625, 0.2043], ["As", 0.625, 0.375, 0.2043], ["As", 0.875, 0.125, 0.2043], ["As", 0.625, 0.875, 0.2043], ["As", 0.875, 0.625, 0.2043], ["Ga", 0.0, 0.25, 0.1634], ["Ga", 0.25, 0.0, 0.1634], ["Ga", 0.0, 0.75, 0.1634], ["Ga", 0.25, 0.5, 0.1634], ["Ga", 0.5, 0.25, 0.1634], ["Ga", 0.75, 0.0, 0.1634], ["Ga", 0.5, 0.75, 0.1634], ["Ga", 0.75, 0.5, 0.1634], ["As", 0.125, 0.125, 0.1226], ["As", 0.375, 0.375, 0.1226], ["As", 0.125, 0.625, 0.1226], ["As", 0.375, 0.875, 0.1226], ["As", 0.625, 0.125, 0.1226], ["As", 0.875, 0.375, 0.1226], ["As", 0.625, 0.625, 0.1226], ["As", 0.875, 0.875, 0.1226], ["Ga", 0.996, 0.9995, 0.0811], ["Ga", 0.2555, 0.251, 0.0818], ["Ga", 0.9979, 0.497, 0.0797], ["Ga", 0.2486, 0.7496, 0.0824], ["Ga", 0.5011, 0.999, 0.0837], ["Ga", 0.7488, 0.2557, 0.0785], ["Ga", 0.4966, 0.4989, 0.0794], ["Ga", 0.7594, 0.7425, 0.0812], ["As", 0.1337, 0.3732, 0.0399], ["As", 0.3815, 0.1193, 0.041], ["As", 0.1071, 0.8535, 0.0414], ["As", 0.3728, 0.6339, 0.0403], ["As", 0.6097, 0.3683, 0.0344], ["As", 0.8916, 0.137, 0.0371], ["As", 0.6356, 0.8804, 0.0448], ["As", 0.8689, 0.6135, 0.036], ["Ga", 0.0615, 0.2254, 0.9934], ["Ga", 0.211, 0.0162, 0.0165], ["Ga", 0.0052, 0.7184, 0.9905], ["Ga", 0.2353, 0.5174, 0.999], ["Ga", 0.52, 0.2015, 0.9906], ["Ga", 0.7265, 0.037, 0.0085], ["Ga", 0.5064, 0.7688, 0.0042], ["Ga", 0.7034, 0.5241, 0.9937], ["La", 0.3608, 0.5604, 0.8357], ["O", 0.6849, 0.6139, 0.6149], ["O", 0.1575, 0.9054, 0.6182], ["La", 0.5185, 0.3112, 0.7486], ["O", 0.9775, 0.1658, 0.715], ["O", 0.6934, 0.2399, 0.6171], ["N", 0.678, 0.7138, 0.7948], ["O", 0.6532, 0.0999, 0.4246], ["O", 0.7169, 0.8797, 0.8822], ["La", 0.2062, 0.8994, 0.8476], ["O", 0.8395, 0.6435, 0.87], ["O", 0.6211, 0.1017, 0.541], ["La", 0.7349, 0.97, 0.7576], ["La", 0.5128, 0.6829, 0.7504], ["La", 0.4962, 0.9261, 0.5726], ["La", 0.5386, 0.8383, 0.8436], ["O", 0.2803, 0.2611, 0.596], ["N", 0.4873, 0.9669, 0.4626], ["O", 0.832, 0.939, 0.5232], ["La", 0.1561, 0.1546, 0.7501], ["La", 0.5906, 0.5984, 0.5568], ["La", 0.8717, 0.8203, 0.8329], ["La", 0.902, 0.6476, 0.5921], ["N", 0.0176, 0.3925, 0.8729], ["N", 0.9217, 0.4434, 0.6089], ["O", 0.6574, 0.2891, 0.8868], ["La", 0.4414, 0.7446, 0.4644], ["O", 0.909, 0.8164, 0.7651], ["O", 0.9072, 0.7255, 0.6584], ["O", 0.0088, 0.9486, 0.864], ["O", 0.4018, 0.207, 0.5142], ["N", 0.0311, 0.7299, 0.538], ["N", 0.2248, 0.1213, 0.8768], ["La", 0.0418, 0.6464, 0.8979], ["N", 0.3705, 0.775, 0.8023], ["O", 0.2051, 0.8403, 0.9123], ["N", 0.9321, 0.7795, 0.9461], ["La", 0.6731, 0.0862, 0.9017], ["O", 0.9478, 0.4575, 0.4484], ["La", 0.9986, 0.1513, 0.8453], ["O", 0.2224, 0.2724, 0.4573], ["N", 0.1522, 0.7866, 0.6965], ["O", 0.8193, 0.3873, 0.699], ["O", 0.0677, 0.7214, 0.8347], ["O", 0.5522, 0.7785, 0.5217], ["O", 0.2967, 0.9516, 0.544], ["O", 0.7733, 0.9454, 0.6925], ["La", 0.0108, 0.2459, 0.4751], ["O", 0.8758, 0.8791, 0.4326], ["La", 0.8298, 0.6268, 0.7429], ["La", 0.0102, 0.9727, 0.9307], ["N", 0.0301, 0.3685, 0.5297], ["La", 0.218, 0.7502, 0.5712], ["N", 0.7745, 0.2789, 0.4677], ["La", 0.0238, 0.4758, 0.8091], ["N", 0.6688, 0.943, 0.6135], ["O", 0.472, 0.0154, 0.881], ["La", 0.0801, 0.5935, 0.6778], ["La", 0.679, 0.4445, 0.6578], ["O", 0.2238, 0.5656, 0.8871], ["O", 0.1794, 0.9865, 0.7857], ["N", 0.5013, 0.6228, 0.8797], ["La", 0.3416, 0.037, 0.9324], ["La", 0.3385, 0.6828, 0.9329], ["O", 0.1124, 0.6239, 0.4313], ["O", 0.8811, 0.1295, 0.905], ["La", 0.5825, 0.1824, 0.483], ["O", 0.6644, 0.1617, 0.7336], ["La", 0.1195, 0.7743, 0.763], ["La", 0.3209, 0.8831, 0.6641], ["La", 0.6723, 0.7871, 0.6606], ["La", 0.4013, 0.9776, 0.758], ["La", 0.1573, 0.08, 0.5818], ["N", 0.2542, 0.8196, 0.4625], ["N", 0.4946, 0.5048, 0.4625], ["O", 0.4088, 0.7845, 0.6081], ["O", 0.3256, 0.4759, 0.9563], ["O", 0.426, 0.846, 0.9652], ["N", 0.7722, 0.5354, 0.5298], ["La", 0.3157, 0.2386, 0.663], ["La", 0.6807, 0.5421, 0.8317], ["O", 0.4966, 0.4184, 0.5535], ["O", 0.5582, 0.9871, 0.7975], ["N", 0.3665, 0.2029, 0.7704], ["N", 0.1475, 0.0927, 0.9745], ["O", 0.4428, 0.0863, 0.6286], ["La", 0.2818, 0.0338, 0.4822], ["La", 0.3482, 0.4031, 0.5022], ["O", 0.4341, 0.2281, 0.9456], ["O", 0.5132, 0.4924, 0.789], ["N", 0.9731, 0.1011, 0.6184], ["O", 0.2605, 0.0692, 0.6954], ["La", 0.7999, 0.0539, 0.5793], ["N", 0.7307, 0.4908, 0.9417], ["La", 0.2006, 0.353, 0.9102], ["O", 0.6544, 0.6086, 0.7033], ["La", 0.8476, 0.262, 0.7552], ["O", 0.8516, 0.0904, 0.8005], ["O", 0.6951, 0.7129, 0.4477], ["O", 0.0794, 0.0768, 0.5213], ["La", 0.526, 0.4105, 0.9196], ["O", 0.1478, 0.3708, 0.6607], ["O", 0.0333, 0.3218, 0.9528], ["La", 0.0611, 0.5668, 0.4989], ["La", 0.4911, 0.233, 0.5791], ["La", 0.3927, 0.1817, 0.8414], ["O", 0.0629, 0.0489, 0.4459], ["La", 0.0114, 0.8972, 0.4962], ["La", 0.9575, 0.2754, 0.657], ["O", 0.2423, 0.5502, 0.5354], ["N", 0.5028, 0.8655, 0.7089], ["O", 0.3794, 0.3651, 0.8685], ["O", 0.8255, 0.4639, 0.7893], ["La", 0.9965, 0.9167, 0.6668], ["La", 0.7325, 0.7115, 0.926], ["La", 0.1419, 0.4236, 0.588], ["La", 0.6925, 0.8927, 0.4818], ["La", 0.8613, 0.3465, 0.9164], ["O", 0.1226, 0.6184, 0.6125], ["La", 0.8362, 0.358, 0.5565], ["La", 0.6289, 0.0937, 0.6649], ["N", 0.041, 0.5816, 0.7494], ["La", 0.7424, 0.4996, 0.4638], ["O", 0.6034, 0.6567, 0.9808], ["O", 0.1339, 0.624, 0.9725], ["O", 0.5003, 0.3237, 0.6806], ["O", 0.0355, 0.2798, 0.7907], ["N", 0.6397, 0.1036, 0.9705]]}, "definitions": "The barrier for holes is the channel's valence edge less the insulator's, and that for electrons is the insulator's conduction edge less the channel's. By our own rule, the glass's valence edge passes over one filled level for every 20 anions, which in oxides usually puts it 0.2 to 0.7 eV under the highest, and with nitrogen can put it further. Its conduction edge passes over up to as many empty levels that are spread over fewer than ten atoms.", "run_times": ["r²SCAN and HSE06 on the channel's crystal in our DFT code (8 atoms): 46 s on 16 vCPUs (Intel Xeon).", "melt, quench and vibrations of the glass with PET-MAD, 6 runs (92 atoms): 809 to 1,671 s each on 4 vCPUs (AMD EPYC, Intel Xeon).", "r²SCAN relaxation of the glass in our DFT code, 6 runs (92 atoms): 412 to 1,314 s each on 16 vCPUs (AMD EPYC).", "levels of the glass in our DFT code, once with HSE06 and twice with dielectric-dependent PBE0, 6 runs (92 atoms): 327 to 481 s each on 16 vCPUs (AMD EPYC).", "melt and quench of the insulator on the channel with PET-MAD, 10 runs (216 atoms): 580 to 2,804 s each on 16 vCPUs (AMD EPYC, Intel Xeon).", "r²SCAN relaxation of the stack in our DFT code, 10 runs (216 atoms): 360 to 957 s each on 16 vCPUs (AMD EPYC, Intel Xeon)."]}